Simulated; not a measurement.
{"formula": "Y2RuAu", "space_group": "Fm-3m", "property": "plasma frequency and Fermi velocity", "method": {"name": "r²SCAN", "program": "The DFT code and BoltzTraP2 26.3.1", "known_error": "In our tests on 28 metals, its plasma frequencies missed the measured ones by 13% in the median and were mostly too high, most of all in the magnets Fe and FeSn, at 1.7 and 2.6 times the measured."}, "notes": ["BoltzTraP2 interpolated the bands from 84 irreducible k-points. The sums over the Fermi surface are at 300 K, without spin–orbit coupling. The plasma frequency is Drude's, unscreened. All electrons are taken to have one mean free path λ, which isn't calculated. Correlations that make electrons heavier are left out."], "structure": {"cell": {"a": 6.975}, "sites": [["Y", "8c", 0.25, 0.25, 0.25], ["Ru", "4a", 0, 0, 0], ["Au", "4b", 0.5, 0.5, 0.5]], "relaxed_in": "r²SCAN", "starting_structure": "a calculated one from the Materials Project"}, "values": {"plasma_frequency_eV": 5.68, "rms_fermi_velocity_1e5_m_per_s": 7.09, "resistivity_times_mean_free_path_1e-16_ohm_m2": 11.3}, "ground_state": {"method": "r²SCAN", "program": "dft", "energy_above_hull_meV_per_atom": 74, "magnetic_order": "none"}, "notes_on_the_results": {"notes": ["On their own k-mesh, these sums have 0.52 states per eV and atom at the Fermi level.", "The remaining notes are on the crystal's structure and ground state.", "The crystal lies 74 meV per atom above another structure of this formula, one from Alexandria in space group P4/mmm."]}, "run_times": {"this_property": ["r²SCAN single point with band energies, 3 runs (4 atoms, 8×8×8 k-mesh): from 6 s (bands at 45 k-points) to 16 s (bands at 320 k-points) on 4 vCPUs (Intel Xeon), summing to 29 s.", "BoltzTraP2, band interpolation and Boltzmann transport, 2 runs (4 atoms, 3 bands): 10 s (45 irreducible k-points) and 10 s (84 irreducible k-points) on 4 vCPUs (AMD EPYC).", "Together these used 3.3 vCPU-minutes."]}}